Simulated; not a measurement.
{"material": "amorphous SiO₂/largely crystalline HfO₂ with an oxide layer of 50% Al and 50% Ca, at 3.6×10¹⁴ cations/cm²", "family": "thinner and thicker dipole layers between amorphous silica and largely crystalline hafnia", "design": {"dopant": "Al", "codopant": "Ca", "share": 50, "cations": 4}, "added_cations_1e14_per_cm2": {"Al": 1.81, "Ca": 1.81}, "method": "Learned potentials made this structure. NEP89 quenched the two films, and PET-MAD relaxed them, and then, with every mass set to 25 u, melted the middle of the stack at 5000 K, held it at 3200 K for 4.5 ps, cooled it to 1400 K in 9 ps and then to 100 K, and relaxed it. r²SCAN at 500 eV (PAW, Γ point, dipole correction) then relaxed it for up to 12 steps, towards 0.12 eV/Å. Atoms tagged 0 stayed where the potentials put them, and those tagged 2 moved as one body. The undoped stacks' and crystalline oxides' values were calculated beforehand in the DFT code, with the same PAW files. A threshold shift is the vacuum step of a blank, which is the same stack with a layer of HfO₂, less this stack's. The blank's layer has as many cations as this one. What HSE06 adds to the blank is taken from a blank with eight. No cell was tested for whether bonds still join the silica to the hafnia.", "check_against_measurements": "At this dose the method failed its check. With La, Al and Y, mean shifts from the blank were 0.165 V off, where predicting no shift gives 0.166, though the three came out in the measured order. From the stack with no layer, which wasn't the check's zero, they were 0.05 V off. The measured values were interpolated or scaled from other doses, and the other elements and quantities are unchecked at this one. Measured with Al alone, in other stacks: +40 mV for each 10¹⁴/cm² (Suarez-Segovia et al., IEEE Electron Device Letters), and +0.12 V for 0.56 nm of its oxide (Zheng et al., IEEE Transactions on Electron Devices, 2022). No measured shift was compared for Ca.", "limits": "There is no silicon channel, gate metal or fixed charge, and the layer was put at the interface by hand. The potentials have no explicit long-range electrostatics. PET-MAD's energies favour large dipoles more than r²SCAN's do, so it probably exaggerates differences between layers. The slab's free faces can set its gap. The melt's height is fixed by an assumed volume for each oxide, which the added thickness mostly repeats.", "note": "This is one small glass. Its step scatters from glass to glass by 0.6 to 1.2 V, depending on the layer, so only the mean of many is a prediction. A state's shares are as the DFT code divides it among the atoms, and another division would give other shares.", "zero_of_the_shifts": "The blank only adds HfO₂ to HfO₂, which should shift nothing, yet its vacuum step lies 0.21 ± 0.05 V from that of the stack with no layer, for an unknown cause. So the zero of these shifts is unsure by about that much, and those from the blank were mostly more negative than the measured ones.", "threshold_shift_of_all_cells_V": {"mean": -0.305, "standard_error": 0.076, "cells": 128, "mean_from_the_stack_with_no_layer": -0.091}, "r2SCAN": {"vacuum_step_hafnia_less_silica_eV": -2.343, "slab_gap_eV": 4.076, "highest_filled_state_shares": {"O": 0.95, "Si": 0.03, "Hf": 0.01, "Ca": 0.0, "Al": 0.0}, "lowest_empty_state_shares": {"O": 0.39, "Si": 0.0, "Hf": 0.61, "Ca": 0.0, "Al": 0.0}, "threshold_shift_V": 1.0, "largest_force_left_eV_per_angstrom": 0.073, "dopants": {"Al": {"effective_coordination_number": 3.85, "oxygen_bond_angstrom": 1.773, "share_of_its_oxygens_on_Si": 0.25, "share_of_its_oxygens_on_Hf": 0.75}, "Ca": {"effective_coordination_number": 4.62, "oxygen_bond_angstrom": 2.34, "share_of_its_oxygens_on_Si": 0.44, "share_of_its_oxygens_on_Hf": 0.56}}, "Si_O_Si_bridges": 46, "oxygens_on_one_Si": 5, "O_O_bonds": 0}, "structure_from_the_learned_potentials": {"cell_angstrom": [10.5, 10.5, 27.0], "elements": "O O O O O Si Si O Si Si Si O Si Si O O O Si O Si Si O O Si Si Si O O O O O Si O O O O O O O O Si O O O Si O O O O O O O O Si O O O Si Si O Si Si Si O Si O Si O O O O O Hf O O O Hf O Hf O O O O O O O Hf O O O Hf Hf O O O O Hf O O O O O O Hf Hf O Hf O Hf O O Hf O O Hf Hf O O Hf O Hf O Hf O Hf O Hf O O Hf O Hf O O Hf O O O O O O O Hf Hf Ca O O O Al Ca O Al O", "tags": "101011000000111100101101001100010011001110100001010111001011010010110110211222221212112212212221212111111112222111222112211211122212121221211211111111111", "positions_angstrom": [[10.077, 7.214, 10.671], [6.463, 9.793, 5.038], [8.131, 5.961, 11.99], [7.145, 3.904, 5.419], [6.126, 4.864, 12.549], [9.368, 0.707, 8.817], [5.062, 9.721, 5.876], [4.737, 3.018, 5.962], [2.286, 0.317, 5.956], [1.471, 7.931, 7.225], [6.609, 5.971, 8.311], [3.157, 4.156, 7.692], [3.295, 5.982, 11.366], [9.599, 5.766, 11.319], [1.229, 8.089, 8.815], [4.812, 6.285, 11.036], [5.326, 6.929, 7.937], [5.747, 4.28, 6.154], [2.51, 7.137, 12.212], [3.699, 2.698, 7.152], [0.3, 8.556, 10.058], [4.941, 3.089, 10.987], [3.79, 0.089, 5.32], [4.861, 3.83, 12.438], [8.681, 3.822, 5.987], [6.807, 9.943, 8.305], [9.859, 9.824, 9.551], [3.911, 8.813, 11.032], [4.597, 8.189, 5.766], [6.177, 4.528, 7.705], [0.676, 4.201, 8.331], [4.071, 2.193, 9.929], [8.748, 3.639, 7.607], [8.982, 10.395, 5.099], [10.398, 5.065, 12.574], [6.902, 6.028, 9.888], [1.889, 9.407, 6.668], [8.011, 6.479, 7.591], [9.795, 2.125, 9.51], [7.731, 0.696, 8.792], [2.173, 4.227, 9.007], [4.516, 2.015, 8.371], [5.336, 9.015, 14.315], [9.978, 0.842, 7.315], [9.97, 1.032, 5.699], [5.452, 10.163, 7.415], [8.366, 7.775, 5.276], [2.568, 2.873, 9.879], [2.732, 6.909, 6.973], [1.245, 9.192, 11.198], [0.962, 0.732, 5.092], [2.776, 9.845, 13.199], [4.179, 0.695, 10.449], [2.601, 8.799, 11.996], [9.45, 2.54, 5.34], [2.49, 1.681, 6.829], [6.491, 7.676, 12.35], [7.912, 9.303, 5.617], [5.071, 9.888, 10.766], [6.137, 9.338, 9.65], [9.066, 6.73, 6.331], [6.468, 6.237, 11.496], [4.341, 6.862, 6.627], [4.889, 5.607, 5.722], [6.442, 9.086, 13.134], [9.337, 5.275, 5.649], [9.743, 3.653, 8.906], [5.962, 10.221, 12.067], [0.046, 7.358, 6.661], [2.446, 5.47, 10.041], [9.41, 4.661, 10.114], [7.828, 9.237, 7.251], [9.554, 9.381, 20.422], [1.583, 2.609, 17.704], [4.861, 2.935, 13.782], [0.167, 0.632, 20.142], [6.885, 7.631, 21.513], [5.734, 2.381, 21.952], [4.295, 2.38, 20.432], [2.926, 9.373, 21.895], [9.166, 9.389, 18.235], [0.482, 5.882, 21.958], [0.616, 9.739, 14.733], [5.735, 5.885, 21.952], [6.823, 2.533, 17.527], [0.899, 0.286, 17.287], [6.886, 4.132, 21.518], [2.925, 5.876, 21.906], [3.779, 9.4, 18.211], [0.167, 4.13, 20.145], [9.551, 2.382, 20.425], [2.857, 7.491, 17.891], [2.889, 0.63, 19.947], [5.414, 4.13, 20.136], [2.926, 2.372, 21.911], [9.642, 4.081, 16.29], [9.553, 5.882, 20.421], [3.38, 0.166, 15.918], [0.482, 2.379, 21.962], [1.64, 5.785, 18.256], [9.272, 2.315, 18.239], [4.001, 2.341, 18.269], [9.288, 7.453, 16.298], [5.492, 5.914, 16.642], [0.266, 5.933, 16.812], [6.864, 5.827, 18.09], [10.334, 9.271, 16.377], [5.416, 7.628, 20.127], [4.297, 5.878, 20.432], [2.892, 7.618, 19.946], [8.173, 2.385, 21.89], [7.884, 7.691, 17.79], [7.788, 9.726, 13.818], [4.166, 5.85, 18.283], [1.634, 7.627, 21.531], [1.632, 4.126, 21.538], [8.142, 4.131, 19.933], [6.924, 4.57, 15.812], [5.885, 2.772, 15.548], [8.142, 0.636, 19.933], [6.883, 0.632, 21.515], [9.373, 5.824, 18.305], [2.797, 0.773, 17.81], [8.173, 9.382, 21.883], [2.894, 4.151, 17.678], [4.424, 4.141, 16.287], [7.726, 0.689, 17.836], [2.89, 4.119, 19.954], [0.483, 9.379, 21.959], [4.299, 9.378, 20.424], [6.555, 7.607, 16.25], [1.634, 0.628, 21.533], [4.066, 7.468, 16.31], [0.17, 7.632, 20.137], [8.097, 4.135, 17.729], [5.734, 9.381, 21.945], [8.174, 5.885, 21.885], [1.231, 7.856, 16.837], [8.144, 7.629, 19.93], [6.626, 9.485, 17.846], [1.273, 1.88, 14.828], [5.412, 0.632, 20.13], [0.109, 2.15, 16.49], [5.173, 9.28, 16.213], [1.607, 4.083, 13.778], [1.711, 4.79, 15.945], [7.586, 2.37, 14.401], [3.397, 4.66, 12.426], [7.754, 0.664, 14.757], [8.193, 4.526, 13.753], [6.304, 0.659, 15.89], [2.076, 0.187, 14.565], [8.977, 0.609, 16.119]]}, "structure_after_r2SCAN": {"cell_angstrom": [10.5, 10.5, 27.0], "elements": "O O O O O Si Si O Si Si Si O Si Si O O O Si O Si Si O O Si Si Si O O O O O Si O O O O O O O O Si O O O Si O O O O O O O O Si O O O Si Si O Si Si Si O Si O Si O O O O O Hf O O O Hf O Hf O O O O O O O Hf O O O Hf Hf O O O O Hf O O O O O O Hf Hf O Hf O Hf O O Hf O O Hf Hf O O Hf O Hf O Hf O Hf O Hf O O Hf O Hf O O Hf O O O O O O O Hf Hf Ca O O O Al Ca O Al O", "tags": "101011000000111100101101001100010011001110100001010111001011010010110110211222221212112212212221212111111112222111222112211211122212121221211211111111111", "positions_angstrom": [[9.961, 7.168, 10.631], [6.463, 9.793, 5.038], [8.065, 5.821, 11.989], [7.145, 3.904, 5.419], [6.039, 4.731, 12.521], [9.351, 0.692, 8.804], [5.062, 9.721, 5.876], [4.737, 3.018, 5.962], [2.286, 0.317, 5.956], [1.471, 7.931, 7.225], [6.609, 5.971, 8.311], [3.157, 4.156, 7.692], [3.259, 5.912, 11.304], [9.529, 5.709, 11.285], [1.191, 8.057, 8.81], [4.78, 6.118, 10.941], [5.326, 6.929, 7.937], [5.747, 4.28, 6.154], [2.513, 7.078, 12.159], [3.699, 2.698, 7.152], [0.208, 8.497, 10.016], [4.922, 3.017, 10.887], [3.79, 0.089, 5.32], [4.765, 3.724, 12.329], [8.681, 3.822, 5.987], [6.807, 9.943, 8.305], [9.795, 9.786, 9.524], [3.827, 8.703, 10.815], [4.597, 8.189, 5.766], [6.177, 4.528, 7.705], [0.676, 4.201, 8.331], [4.006, 2.125, 9.888], [8.748, 3.639, 7.607], [8.982, 10.395, 5.099], [10.36, 4.99, 12.505], [6.916, 5.948, 9.868], [1.889, 9.407, 6.668], [8.011, 6.479, 7.591], [9.808, 2.099, 9.51], [7.712, 0.708, 8.793], [2.16, 4.2, 8.983], [4.516, 2.015, 8.371], [5.16, 8.789, 14.077], [9.978, 0.842, 7.315], [9.97, 1.032, 5.699], [5.452, 10.163, 7.415], [8.366, 7.775, 5.276], [2.517, 2.832, 9.855], [2.732, 6.909, 6.973], [1.15, 9.102, 11.167], [0.962, 0.732, 5.092], [2.791, 9.806, 12.982], [4.07, 0.618, 10.38], [2.562, 8.711, 11.845], [9.45, 2.54, 5.34], [2.49, 1.681, 6.829], [6.414, 7.554, 12.157], [7.912, 9.303, 5.617], [4.978, 9.812, 10.656], [6.133, 9.3, 9.621], [9.066, 6.73, 6.331], [6.42, 6.081, 11.439], [4.341, 6.862, 6.627], [4.889, 5.607, 5.722], [6.317, 8.914, 12.964], [9.337, 5.275, 5.649], [9.748, 3.623, 8.886], [5.831, 10.122, 11.992], [0.046, 7.358, 6.661], [2.383, 5.448, 10.002], [9.359, 4.614, 10.082], [7.828, 9.237, 7.251], [9.29, 9.108, 20.058], [1.332, 2.334, 17.404], [4.637, 2.71, 13.569], [-0.097, 0.358, 19.778], [6.622, 7.357, 21.149], [5.47, 2.108, 21.588], [4.031, 2.106, 20.068], [2.662, 9.099, 21.53], [8.946, 9.118, 17.85], [0.218, 5.608, 21.594], [0.515, 9.487, 14.366], [5.471, 5.611, 21.588], [6.592, 2.266, 17.265], [0.663, 0.01, 16.9], [6.623, 3.858, 21.154], [2.661, 5.602, 21.542], [3.526, 9.124, 17.872], [-0.096, 3.856, 19.781], [9.288, 2.108, 20.06], [2.596, 7.235, 17.522], [2.625, 0.356, 19.583], [5.151, 3.856, 19.772], [2.662, 2.098, 21.547], [9.388, 3.816, 15.919], [9.289, 5.608, 20.057], [3.212, -0.024, 15.639], [0.219, 2.105, 21.598], [1.378, 5.53, 17.895], [9.046, 2.054, 17.894], [3.756, 2.078, 17.915], [9.049, 7.183, 15.899], [5.25, 5.66, 16.324], [0.031, 5.682, 16.439], [6.612, 5.566, 17.779], [10.098, 9.012, 15.934], [5.152, 7.354, 19.762], [4.034, 5.604, 20.067], [2.628, 7.344, 19.582], [7.91, 2.112, 21.526], [7.674, 7.412, 17.425], [7.685, 9.474, 13.65], [3.899, 5.596, 17.932], [1.371, 7.353, 21.167], [1.369, 3.853, 21.174], [7.878, 3.858, 19.569], [6.695, 4.298, 15.558], [5.656, 2.504, 15.301], [7.878, 0.362, 19.569], [6.619, 0.358, 21.151], [9.128, 5.573, 17.927], [2.532, 0.522, 17.482], [7.91, 9.108, 21.518], [2.638, 3.886, 17.332], [4.191, 3.887, 15.985], [7.512, 0.412, 17.485], [2.626, 3.846, 19.59], [0.22, 9.106, 21.595], [4.035, 9.104, 20.06], [6.325, 7.338, 15.936], [1.371, 0.354, 21.169], [3.831, 7.219, 15.976], [-0.094, 7.358, 19.773], [7.846, 3.878, 17.386], [5.471, 9.108, 21.581], [7.91, 5.612, 21.521], [0.974, 7.599, 16.47], [7.88, 7.356, 19.566], [6.4, 9.211, 17.544], [1.085, 1.656, 14.533], [5.149, 0.358, 19.766], [-0.122, 1.901, 16.16], [4.95, 9.034, 15.956], [1.495, 3.792, 13.479], [1.474, 4.48, 15.631], [7.355, 2.159, 14.135], [3.325, 4.578, 12.339], [7.557, 0.472, 14.46], [8.128, 4.292, 13.647], [6.131, 0.405, 15.617], [1.925, 0.02, 14.288], [8.798, 0.388, 15.776]]}, "run_times": ["melt and quench of 2 cells with the learned potential PET-MAD, 64 runs (153 atoms): 3,004 to 7,152 s each on 4 vCPUs (AMD EPYC).", "r²SCAN relaxation, 128 runs (153 atoms): 80 to 699 s each on 16 vCPUs (AMD EPYC, Intel Xeon).", "HSE06 single point, 4 runs (153 atoms): 375 to 753 s each on 16 vCPUs (AMD EPYC, Intel Xeon)."]}